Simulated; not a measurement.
{"formula": "CaNi2Al9", "space_group": "P6/mmm", "property": "electric field gradients and quadrupole couplings", "method": {"name": "r²SCAN", "program": "our DFT code", "known_error": "In our tests on 74 crystals, 83 quadrupole couplings of various elements lay typically 10% from the measured ones, and within 25% four times in five, though small ones can be far off."}, "notes": ["The gradients are for atoms at rest. Vzz is the tensor's principal value of largest size. A coupling is the size of eQVzz/h, for the isotope's tabulated quadrupole moment Q (Stone, IAEA, INDC(NDS)-0833, 2021). A site's number counts its element's sites in the structure's order.", "The gradient at Ni is less sure than the known error says. In our repeats of gradients over 0.3 × 10²¹ V/m² that passed our other checks, our DFT code's and VASP's sizes differed by over a quarter at 17 of 48 sites of Ni and 12 of 44 of Ir, against 4% of all others."], "caution": "Some of these results are doubtful; see the notes after them.", "values": {"sites": {"Ca": {"Vzz_1e21_V_per_m2": -0.65, "asymmetry": 0.0, "isotope": "43Ca", "quadrupole_coupling_size_MHz": 0.643, "highest_NQR_line_MHz": 0.138}, "Ni": {"Vzz_1e21_V_per_m2": -2.14, "asymmetry": 0.0, "isotope": "61Ni", "quadrupole_coupling_size_MHz": 8.4, "highest_NQR_line_MHz": 4.2}, "Al1": {"Vzz_1e21_V_per_m2": -4.81, "asymmetry": 0.47, "Vzz_axis": "at right angles to c (towards a neighbouring Ni)", "isotope": "27Al", "quadrupole_coupling_size_MHz": 17.1, "highest_NQR_line_MHz": 4.92}, "Al2": {"Vzz_1e21_V_per_m2": -0.32, "asymmetry": 0.05, "Vzz_axis": "along c", "isotope": "27Al", "quadrupole_coupling_size_MHz": 1.15, "highest_NQR_line_MHz": 0.344}}}, "structure": {"cell": {"a": 7.846, "c": 3.863}, "sites": [["Ca", "1a", 0, 0, 0], ["Ni", "2c", "1/3", "2/3", 0], ["Al", "3f", 0.5, 0, 0], ["Al", "6m", 0.211, 0.422, 0.5]], "relaxed_in": "r²SCAN", "starting_structure": "a calculated one from the Alexandria database"}, "ground_state": {"method": "r²SCAN", "program": "our DFT code", "energy_above_hull_meV_per_atom": 9, "magnetic_order": "none"}, "notes_on_the_results": {"notes": ["At Al2, a coarser mesh of k-points changes the gradient by 5%.", "By Löwdin's projections, Al1's p orbital along the axis of Vzz holds 0.87 electrons, and the two across it 0.67 each on average; Al2's p orbital along the axis of Vzz holds 0.76 electrons, and the two across it 0.75 each on average. These counts move charge from anions to cations, so they compare only between sites with like neighbours, and to about 0.03 electron. In our tests such counts followed large changes of a gradient, but not always those of about 10%.", "At Ca and Ni, a coarser mesh of k-points may change the gradient by up to a quarter, or by 0.04 × 10²¹ V/m² where it is small."]}, "run_times": {"this_property": ["Our DFT code, r²SCAN single point with electric field gradients (12 atoms, 1,088 k-points): 8 s on 16 vCPUs (AMD EPYC).", "Our DFT code, r²SCAN single point with electric field gradients (12 atoms, 637 k-points): 11 s on 4 vCPUs (AMD EPYC).", "Our DFT code, r²SCAN single point (12 atoms, 637 k-points): 21 s on 4 vCPUs (AMD EPYC).", "Together these used 4.3 vCPU-minutes."]}}